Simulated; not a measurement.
{"property": "hyperfine couplings of a paramagnetic defect, as ESR and ENDOR would see them", "host": "zinc-blende InP", "formula": "InP", "defect": "Ru on a site of In", "symbol": "Ru_In", "charge": 0, "spin_S": "1/2", "method": "Every coupling is calculated by DFT, and not measured, in the plane-wave PAW program VASP 6.6.1 (a patched build), with the tensors as in Szász, Hornos, Marsman and Gali (Phys. Rev. B 88, 075202). Each is under its method's name: the screened hybrid HSE06; DD-PBE0, an unscreened hybrid with a share of 1/ε∞ = 0.103 of exact exchange (with ε∞ from r²SCAN in our DFT code); the meta-GGA r²SCAN; or the GGA PBEsol. With less exact exchange a trapped carrier tends to spread further. The cell has 216 sites, on r²SCAN's lattice from our DFT code, with one mean-value k-point, a cutoff of 400 eV and the PAW files In, P_GW and Ru_sv_GW. The starting structure and the spin came from an earlier search over sites, shapes and spins, in r²SCAN and HSE06 in our DFT code. HSE06 relaxed it at that spin, aiming at forces under 0.05 eV/Å. Each method was then made self-consistent at that one structure and spin, from HSE06's orbitals. To show the one k-point's error, which is probably smaller in the hybrids, PBEsol was also run on a 2×2×2 Monkhorst–Pack mesh. The contact term includes VASP's perturbative term for the core's polarisation at Ru, which VASP finds with a GGA's potential in every method. It leaves out the frozen core's polarisation at In and P. No quadrupole coupling is given for In, as the field gradient there depends too much on the PAW file or on spin–orbit coupling. The calculation is scalar-relativistic, with no spin–orbit coupling, and so has no g shift and no orbital term. It has no vibrations either. Nuclear spins, moments and abundances are from EasySpin's table, after Stone (IAEA INDC(NDS)-0658 and 0650).", "lab_check": "For transition-metal guests' own nuclei, the method missed its check against 28 measured couplings: HSE06's median error in a coupling's size was 39%, with 8 within 30%. DD-PBE0's was 39%, r²SCAN's 51% and PBEsol's 48%. Even the 16 d³ and d⁵ ions of V to Fe, which have little orbital moment, were all too small in size in HSE06, by 30 to 57%. The 5 d⁷ and d⁸ ions of Co, Ni and Cu, whose orbital term is left out, were all too large, by 15 to 216%. For nuclei other than transition-metal guests' own, the method passed its check against 73 measured couplings of 45 centres: HSE06's median error in a coupling's size was 7%, with 65 within 30%. DD-PBE0's was 7%, r²SCAN's 10% and PBEsol's 19%. HSE06's median error in 16 measured quadrupole couplings' sizes was 8%, and 58 of 71 centres had the point group of their source's model. Signs weren't checked, and many of the measured values were read from abstracts or from others' tables. Another 8 measured centres have no finished calculation.", "known_error": "In tests in HSE06 on a few centres, the largest coupling of the atom with the most spin changed by up to 7% in a cell twice as large (5 centres, in SiC, AlN, Si₃N₄ and HfO₂), by up to 3% with a higher cutoff and finer grids (9 centres), and by under 1% when relaxed further (10). In the first two of those tests, weaker couplings changed by up to 11% and 6%. All of those were at the Γ point. For five more centres in smaller cells of InGaZnO₄, In₂O₃ and ZnO, three of them at a mean-value point, the higher cutoff and finer grids changed none by over 4%. In narrower gaps the spin reaches further, and the errors are larger: for Se⁺ in Si, in PBEsol, 512 sites on a mesh changed the nearest Si's coupling by about 20%, and a weaker one by over a factor of two. Each PAW file was tested on a few small radicals or free ions, against all-electron X2C in PySCF in the same functional, with the coupling's operator by our own code. Each isotope below has VASP's error in a for the worst test with s-like spin, and for the worst with pure p or d spin, whose a comes from polarisation alone, where there was such a test. Those errors are percentages of the all-electron HSE06 value, and a positive one lies on the side away from zero. With p or d spin, much of r²SCAN's and PBEsol's difference from HSE06 in a is this error in the core's treatment, so b and the atoms' spins compare the functionals more fairly. The field gradients weren't tested in that way. Quadrupole couplings of B, Zn, Ga, Ge and In may be somewhat off. Searching 47 defects again, with three times the random moves, found a state that was over 0.1 eV lower at 5 of their 154 stable charges (3%), all in oxides.", "definitions": "Couplings are for H = S·A·I, with the state's whole spin S, and include the sign of the isotope's magnetic moment. The isotropic part a is the contact term. The axial part b is half of the dipolar principal value of largest size, so an axial tensor has a + 2b along its axis and a − b across it. At g = 2, 28.0 MHz splits a line by 1 mT. Vzz is the electric field gradient's principal value of largest size, and η is |Vxx − Vyy|/|Vzz|. In the methods other than HSE06, b and Vzz are from the principal values whose axes lie nearest to HSE06's. An atom's spin is the net spin, in electrons, of all the space that is nearer to it than to any other atom, so a vacancy's is shared among its neighbours. The parts by angular momentum are those within its PAW sphere, which misses much of a diffuse orbital and can take in some of a neighbour's. Places are in Å from the defect's middle. They and the axes are in the Cartesian frame of the primitive cell below. A small v is a vacancy.", "notes": ["Spin lies in the d shell of Ru. Except in high-spin d⁵ and octahedral d³, the missing orbital term can change its couplings by up to a factor of three, or even their sign.", "The quadrupole coupling of Ru may be somewhat off, through its PAW file."], "structure_in_HSE06": {"in_words": "One Ru lies on a 4-fold site of In, with 4 P at 2.29 to 2.35 Å.", "atoms_as_element_x_y_z_spin": ["Ru 0.00 0.00 0.00 0.57", "P 1.37 -1.37 -1.23 0.02", "P -1.22 -1.37 1.37 0.02", "P 1.37 1.22 1.37 0.02", "P -1.36 1.35 -1.36 0.11"]}, "spin_on_all_atoms_by_element": {"HSE06": {"In": 0.17, "P": 0.26, "Ru": 0.57}, "DD-PBE0": {"In": 0.2, "P": 0.31, "Ru": 0.49}, "r²SCAN": {"In": 0.19, "P": 0.31, "Ru": 0.5}, "PBEsol": {"In": 0.23, "P": 0.36, "Ru": 0.41}, "PBEsol on the mesh": {"In": 0.21, "P": 0.38, "Ru": 0.41}}, "isotopes": {"¹⁰¹Ru": {"I": "5/2", "γ/2π_MHz/T": -2.195, "Q_barn": 0.46, "natural_abundance_percent": 17.06, "tests_on_radicals": {"with pure d spin": {"all_electron_a_in_HSE06_MHz": 149, "VASP's_error_percent": {"HSE06": 1, "r²SCAN": 4, "PBEsol": 0}}}}, "¹¹⁵In": {"I": "9/2", "γ/2π_MHz/T": 9.386, "Q_barn": 0.77, "natural_abundance_percent": 95.71, "tests_on_radicals": {"with s-like spin": {"all_electron_a_in_HSE06_MHz": 3007, "VASP's_error_percent": {"HSE06": -1, "r²SCAN": 1, "PBEsol": 4}}, "with pure p spin": {"all_electron_a_in_HSE06_MHz": -489, "VASP's_error_percent": {"HSE06": 8, "r²SCAN": 53, "PBEsol": 2}}, "VASP's_error_in_b_in_HSE06_percent": 2}}, "³¹P": {"I": "1/2", "γ/2π_MHz/T": 17.251, "natural_abundance_percent": 100.0, "tests_on_radicals": {"with s-like spin": {"all_electron_a_in_HSE06_MHz": 1159, "VASP's_error_percent": {"HSE06": 2, "r²SCAN": -4, "PBEsol": 3}}, "with pure p spin": {"all_electron_a_in_HSE06_MHz": 131, "VASP's_error_percent": {"HSE06": 14, "r²SCAN": -21, "PBEsol": 31}}, "VASP's_error_in_b_in_HSE06_percent": -1}}}, "about_the_shells": "No symmetry was imposed on the runs. The approximate point group has those of the crystal's operations that keep the nearby atoms within 0.07 Å (0.2 Å in a flexible network, if its bonds match), and the main spins and their couplings within 15%, in HSE06 or on a mesh if one was run. Spins and tensors are averaged over it, since the supercell and its k-point often have less symmetry than the defect. Where they split like nuclei by more than that, the group found is too low. A shell is the nuclei of one element that lie about as far from the defect's middle and whose principal values match within about 5% of the largest, by symmetry or by chance. Its values are their mean, and its place, neighbours and axis are those of one of them. Only the defect's own atoms, those with the most spin and the most strongly coupled are given, and none that lies nearly as close to the defect's image in the next cell. The values are for one frozen structure, whose spin can be gathered on fewer atoms than ESR finds. A real centre that hops or tunnels between like distortions shows their average, and one on another of the host's sites may differ.", "approximate_point_group": "C3v", "shells": [{"nucleus": "¹⁰¹Ru", "count": 1, "role": "the defect's own and the one with the most spin in HSE06", "place_Å": "0.00 0.00 0.00", "neighbours": "4 P at 2.29 to 2.35 Å", "spin_on_each_atom": {"HSE06": 0.568, "DD-PBE0": 0.491, "r²SCAN": 0.502, "PBEsol": 0.405, "PBEsol on the mesh": 0.414}, "spin_in_its_sphere_in_HSE06": {"s": 0.002, "p": 0.018, "d": 0.455, "f": -0.001}, "isotropic_a_MHz": {"HSE06": 38.3, "DD-PBE0": 28.2, "r²SCAN": 39.6, "PBEsol": 13.6, "PBEsol on the mesh": 14.4}, "core's_part_of_a_in_HSE06_MHz": 12.7, "axial_b_MHz": {"HSE06": -27.7, "DD-PBE0": -25.5, "r²SCAN": -22.8, "PBEsol": -22.4, "PBEsol on the mesh": -20.2}, "principal_values_in_HSE06_MHz": [66.0, 66.0, -17.1], "axis_of_b_in_HSE06": "0.58 -0.58 0.58", "quadrupole_coupling_eQVzz/h_MHz": {"HSE06": -156, "DD-PBE0": -140, "r²SCAN": -138, "PBEsol": -117, "PBEsol on the mesh": -114}, "η_in_HSE06": 0.0}, {"nucleus": "¹¹⁵In", "count": 3, "place_Å": "2.96 -2.96 0.05", "from_the_nearest_atom_with_the_most_spin_Å": 4.18, "neighbours": "4 P at 2.55 to 2.59 Å", "spin_on_each_atom": {"HSE06": 0.03, "DD-PBE0": 0.03, "r²SCAN": 0.031, "PBEsol": 0.03, "PBEsol on the mesh": 0.028}, "spin_in_its_sphere_in_HSE06": {"s": 0.012, "p": 0.019, "d": 0.003}, "isotropic_a_MHz": {"HSE06": 289, "DD-PBE0": 320, "r²SCAN": 332, "PBEsol": 346, "PBEsol on the mesh": 289}, "axial_b_MHz": {"HSE06": 12.8, "DD-PBE0": 12.0, "r²SCAN": 13.0, "PBEsol": 10.5, "PBEsol on the mesh": 10.4}, "principal_values_in_HSE06_MHz": [315, 278, 275], "axis_of_b_in_HSE06": "0.49 -0.49 0.72"}, {"nucleus": "³¹P", "count": 1, "place_Å": "-1.36 1.35 -1.36", "from_the_nearest_atom_with_the_most_spin_Å": 2.35, "neighbours": "1 Ru at 2.35 Å and 3 In at 2.57 to 2.58 Å", "spin_on_each_atom": {"HSE06": 0.114, "DD-PBE0": 0.116, "r²SCAN": 0.119, "PBEsol": 0.108, "PBEsol on the mesh": 0.105}, "spin_in_its_sphere_in_HSE06": {"s": 0.012, "p": 0.038, "d": 0.002}, "isotropic_a_MHz": {"HSE06": 256, "DD-PBE0": 235, "r²SCAN": 251, "PBEsol": 217, "PBEsol on the mesh": 184}, "axial_b_MHz": {"HSE06": 25.2, "DD-PBE0": 26.2, "r²SCAN": 26.1, "PBEsol": 24.9, "PBEsol on the mesh": 25.1}, "principal_values_in_HSE06_MHz": [306, 230, 230], "axis_of_b_in_HSE06": "0.58 -0.58 0.58"}, {"nucleus": "³¹P", "count": 3, "place_Å": "4.44 1.43 4.44", "from_the_nearest_atom_with_the_most_spin_Å": 6.44, "neighbours": "4 In at 2.56 to 2.57 Å", "spin_on_each_atom": {"HSE06": 0.015, "DD-PBE0": 0.016, "r²SCAN": 0.018, "PBEsol": 0.017, "PBEsol on the mesh": 0.017}, "spin_in_its_sphere_in_HSE06": {"s": 0.002, "p": 0.007}, "isotropic_a_MHz": {"HSE06": 42.5, "DD-PBE0": 51.0, "r²SCAN": 55.6, "PBEsol": 64.0, "PBEsol on the mesh": 52.3}, "axial_b_MHz": {"HSE06": 4.47, "DD-PBE0": 4.72, "r²SCAN": 4.93, "PBEsol": 4.57, "PBEsol on the mesh": 4.98}, "principal_values_in_HSE06_MHz": [51.5, 38.3, 37.8], "axis_of_b_in_HSE06": "0.60 0.52 0.60"}, {"nucleus": "³¹P", "count": 3, "place_Å": "-4.39 1.44 -4.39", "from_the_nearest_atom_with_the_most_spin_Å": 6.38, "neighbours": "4 In at 2.56 Å", "spin_on_each_atom": {"HSE06": 0.011, "DD-PBE0": 0.012, "r²SCAN": 0.012, "PBEsol": 0.013, "PBEsol on the mesh": 0.014}, "spin_in_its_sphere_in_HSE06": {"s": 0.002, "p": 0.005}, "isotropic_a_MHz": {"PBEsol": 63.9, "PBEsol on the mesh": 48.7}, "axial_b_MHz": {"HSE06": 3.06, "DD-PBE0": 3.2, "r²SCAN": 3.18, "PBEsol": 3.16, "PBEsol on the mesh": 3.79}, "principal_values_in_HSE06_MHz": [50.5, 41.6, 41.0], "axis_of_b_in_HSE06": "0.61 -0.51 0.61"}, {"nucleus": "¹¹⁵In", "count": 3, "place_Å": "3.00 -5.95 2.99", "from_the_nearest_atom_with_the_most_spin_Å": 7.3, "neighbours": "4 P at 2.55 to 2.56 Å", "spin_on_each_atom": {"HSE06": 0.003, "DD-PBE0": 0.003, "r²SCAN": 0.003, "PBEsol": 0.004, "PBEsol on the mesh": 0.003}, "spin_in_its_sphere_in_HSE06": {"s": 0.001, "p": 0.002}, "isotropic_a_MHz": {"PBEsol": 56.7, "PBEsol on the mesh": 37.9}, "axial_b_MHz": {"HSE06": 1.08, "DD-PBE0": 1.12, "r²SCAN": 1.16, "PBEsol": 1.07, "PBEsol on the mesh": 1.23}, "principal_values_in_HSE06_MHz": [37.3, 34.1, 34.0], "axis_of_b_in_HSE06": "0.65 -0.40 0.65"}, {"nucleus": "¹¹⁵In", "count": 6, "caution": "Some of these results are doubtful; see the notes after them.", "place_Å": "5.93 -5.93 0.04", "from_the_nearest_atom_with_the_most_spin_Å": 8.39, "neighbours": "4 P at 2.56 to 2.57 Å", "spin_on_each_atom": {"HSE06": 0.003, "DD-PBE0": 0.004, "r²SCAN": 0.004, "PBEsol": 0.005, "PBEsol on the mesh": 0.004}, "spin_in_its_sphere_in_HSE06": {"s": 0.001, "p": 0.002}, "isotropic_a_MHz": {"HSE06": 30.7, "DD-PBE0": 40.7, "r²SCAN": 40.5, "PBEsol": 55.8}, "axial_b_MHz": {"HSE06": 1.04, "DD-PBE0": 1.13, "r²SCAN": 1.19, "PBEsol": 1.19, "PBEsol on the mesh": 1.04}, "principal_values_in_HSE06_MHz": [32.8, 29.9, 29.5], "axis_of_b_in_HSE06": "0.32 -0.32 0.89", "notes_on_the_results": {"caution": ["Between the one k-point and the mesh, PBEsol differs by over a third in this shell's largest hyperfine coupling, so every method is rough there."]}}, {"nucleus": "¹¹⁵In", "count": 3, "place_Å": "-2.90 2.89 0.01", "from_the_nearest_atom_with_the_most_spin_Å": 4.1, "neighbours": "4 P at 2.56 to 2.58 Å", "spin_on_each_atom": {"HSE06": 0.008, "DD-PBE0": 0.01, "r²SCAN": 0.007, "PBEsol": 0.011, "PBEsol on the mesh": 0.01}, "spin_in_its_sphere_in_HSE06": {"p": -0.001, "d": 0.004}, "isotropic_a_MHz": {"HSE06": 16.1, "DD-PBE0": 28.9, "r²SCAN": 12.1, "PBEsol": 40.2, "PBEsol on the mesh": 44.0}, "axial_b_MHz": {"HSE06": -2.51, "DD-PBE0": -2.06, "r²SCAN": -2.84, "PBEsol": -1.5, "PBEsol on the mesh": -1.31}, "principal_values_in_HSE06_MHz": [20.9, 16.3, 11.1]}], "agreement_between_methods": {"about": "Each is against HSE06. The overlap is 1 − Σ|s − s′|/Σ(|s| + |s′|) over all atoms, and is 1 where their spins are the same. The counts and the mean are over the shells above that have a principal value of 5 MHz or more in HSE06, and the mean is of the changes' sizes, in the principal value whose axis lies nearest to that of HSE06's largest.", "DD-PBE0": {"overlap_of_the_atoms'_spins": 0.93, "shells_with_the_same_sign_of_a": "8 of 8", "same_strongest_shell": true, "mean_change_in_the_largest_principal_value_percent": 23}, "r²SCAN": {"overlap_of_the_atoms'_spins": 0.93, "shells_with_the_same_sign_of_a": "8 of 8", "same_strongest_shell": true, "mean_change_in_the_largest_principal_value_percent": 17}, "PBEsol": {"overlap_of_the_atoms'_spins": 0.84, "shells_with_the_same_sign_of_a": "8 of 8", "same_strongest_shell": true, "mean_change_in_the_largest_principal_value_percent": 51}}, "host_crystal": {"space_group": "F-43m", "primitive_cell_Å": ["2.9534 -2.9534 0.0000", "-2.9534 0.0000 -2.9533", "2.9534 2.9534 0.0000"], "supercell_matrix": [[-3, -6, -3], [-3, 0, 3], [-3, 0, -3]], "nearest_image_Å": 17.7}, "run_times": ["a rough start in PBEsol or PBEsol+U, an HSE06 relaxation, and the couplings in HSE06 and then in the three other methods, and in PBEsol on a mesh, in VASP (216 atoms): 52,781 s on 32 vCPUs (AMD EPYC)."]}